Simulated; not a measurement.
{"formula": "LiPbScO4", "space_group": "Imma", "property": "effective masses", "method": {"name": "r²SCAN without spin–orbit coupling or phonons, as the bare bands' conductivity masses, averaged over each edge's carriers at 300 K", "program": "The DFT code and BoltzTraP2 26.3.1", "known_error": "We have no test on bands as narrow as its holes', whose masses depend strongly on the functional, and whose real carriers often hop as small polarons, while in our tests the electrons' masses of 12 semiconductors were 8% off HSE06's."}, "notes": ["A carrier's mass is the harmonic mean over directions.", "The distance to the next band is the least at one k-point, among the states within 0.1 eV of the edge.", "The remaining notes are on the crystal's structure and ground state.", "The gap in r²SCAN is typically 20 to 30% too narrow, by our tests."], "structure": {"cell": {"a": 6.287, "b": 6.497, "c": 8.975}, "sites": [["Li", "4e", 0, 0.25, 0.6305], ["Pb", "4a", 0, 0, 0], ["Sc", "4c", 0.25, 0.25, 0.25], ["O", "8h", 0, 0.0312, 0.2408], ["O", "8i", 0.2359, 0.25, 0.0098]], "relaxed_in": "r²SCAN", "starting_structure": "a calculated one from the Alexandria database"}, "values": {"electron_mass_mₑ": 0.36, "electron_masses_by_direction_mₑ": {"along b": 0.34, "along c": 0.35, "along a": 0.4}, "electron_density_of_states_mass_mₑ": 0.35, "effective_density_of_conduction_states_at_300_K_per_cm3": 5.2e+18, "conduction_bottom_at": "Γ", "distance_to_the_next_conduction_band_eV": 1.5, "hole_mass_mₑ": 3.1, "hole_masses_by_direction_mₑ": {"along c": 2.0, "along a": 4.1, "along b": 4.6}, "hole_density_of_states_mass_mₑ": 3.6, "effective_density_of_valence_states_at_300_K_per_cm3": 1.7e+20, "valence_top_at": "Γ", "distance_to_the_next_valence_band_eV": 0.03}, "ground_state": {"method": "r²SCAN", "program": "dft", "energy_above_hull_meV_per_atom": 62, "magnetic_order": "none"}, "run_times": {"this_property": ["r²SCAN single point with band energies, 2 runs (14 atoms, 48 k-points): 12 s (bands at 58 k-points) and 14 s (bands at 57 k-points) on 4 vCPUs (Intel Xeon).", "r²SCAN single point with band energies, 4 runs (14 atoms, 48 k-points): from 16 s (bands at 254 k-points) to 21 s (bands at 271 k-points) on 16 vCPUs (Intel Xeon), summing to 70 s.", "BoltzTraP2, band interpolation and Boltzmann transport (14 atoms, 7 bands, 616 irreducible k-points): 22 s on 4 vCPUs (Intel Xeon).", "Together these used 22 vCPU-minutes."]}}